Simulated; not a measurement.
{"formula": "ThOS", "space_group": "P4/nmm", "property": "Seebeck coefficient against doping and temperature", "of": {"carriers": "electrons"}, "method": {"name": "Boltzmann equation at a constant relaxation time, on HSE06's bands with spin–orbit coupling, as our own script fitted them to its levels and r²SCAN's", "program": "The DFT code and BoltzTraP2 26.3.1", "known_error": "In our only tests with gaps over 1 eV in r²SCAN, on three oxides and TiCoSb, whose gaps reach 2.2 eV, it fell short of all 14 measured coefficients, typically by a third."}, "notes": ["BoltzTraP2 interpolated the bands from 98 k-points that symmetry leaves distinct, and misses further points near the edges by about 1 meV.", "Each mass is that of one parabolic band with as many electrons and the same conductivity or Seebeck coefficient.", "The values without an axis are for grains of all orientations side by side.", "While one sign of carrier conducts, the coefficient depends on how the relaxation time changes with energy, and not on its length. The second set of values has scattering in proportion to the density of states, which in doped crystals missed measurements by more, nearly always falling short, and sometimes had the wrong sign.", "The highest power factor is sought among the dopings of 10¹⁷ to 10²¹ per cm³ that give the coefficient the carriers' own sign, and leave the Fermi level within 0.5 eV of the gap.", "Doping only moves the Fermi level in the static crystal's bands, which is crude at 10²¹ per cm³. Phonon drag and polarons are left out, and whether the crystal can be so doped or so heated isn't calculated.", "The remaining notes are on the crystal's structure and ground state.", "The gap in r²SCAN is typically 20 to 30% too narrow, by our tests.", "With spin–orbit coupling a gap in r²SCAN is usually too narrow, so it needn't be nearer the real one than the gap without."], "caution": "Some of these results are doubtful; see the notes after them.", "structure": {"origin_choice": 2, "cell": {"a": 3.977, "c": 6.772}, "sites": [["Th", "2c", 0.25, 0.25, 0.1995], ["O", "2a", 0.75, 0.25, 0], ["S", "2c", 0.25, 0.25, 0.6393]], "relaxed_in": "r²SCAN", "starting_structure": "a measured one from the Crystallography Open Database"}, "values": {"net_doping_per_cm3": [1e+18, 1e+19, 1e+20, 1e+21], "seebeck_coefficient_microvolt_per_K": {"300 K": [-396, -205, -64, null], "600 K": [-485, -289, -117, null], "900 K": [-537, -341, -158, null]}, "seebeck_coefficient_with_scattering_by_density_of_states_microvolt_per_K": {"300 K": [-347, -164, -42, null], "600 K": [-438, -244, -83, null], "900 K": [-489, -293, -117, null]}, "seebeck_coefficient_by_axis_microvolt_per_K": {"a": {"300 K": [-396, -205, -64, null], "600 K": [-485, -289, -117, null], "900 K": [-537, -341, -158, null]}, "c": {"300 K": [-395, -205, -65, null], "600 K": [-484, -289, -117, null], "900 K": [-537, -341, -158, null]}}, "conductivity_over_relaxation_time_1e18_per_ohm_m_s": {"300 K": [0.064, 0.64, 6.2, null], "600 K": [0.063, 0.63, 6.2, null], "900 K": [0.062, 0.62, 6.1, null]}, "conductivity_over_relaxation_time_by_axis_1e18_per_ohm_m_s": {"a": {"300 K": [0.079, 0.79, 7.7, null], "600 K": [0.078, 0.78, 7.6, null], "900 K": [0.077, 0.76, 7.5, null]}, "c": {"300 K": [0.034, 0.34, 3.3, null], "600 K": [0.033, 0.33, 3.3, null], "900 K": [0.033, 0.33, 3.2, null]}}, "undoped_seebeck_coefficient_microvolt_per_K": {"900 K": -316}, "undoped_seebeck_coefficient_with_scattering_by_density_of_states_microvolt_per_K": {"900 K": -840}, "undoped_seebeck_coefficient_by_axis_microvolt_per_K": {"a": {"900 K": -383}, "c": {"900 K": -63}}, "undoped_conductivity_over_relaxation_time_1e18_per_ohm_m_s": {"900 K": 3.3e-05}, "undoped_conductivity_over_relaxation_time_by_axis_1e18_per_ohm_m_s": {"a": {"900 K": 3.9e-05}, "c": {"900 K": 2e-05}}, "undoped_carriers_of_each_sign_per_cm3": {"900 K": 340000000000000.0}, "fermi_level_above_the_conduction_band_bottom_eV": {"300 K": [-0.05, 0.02, 0.16, null], "600 K": [-0.16, -0.03, 0.15, null], "900 K": [-0.29, -0.11, 0.13, null]}, "conductivity_mass_in_electron_masses": {"300 K": [0.44, 0.44, 0.45, null], "600 K": [0.45, 0.45, 0.46, null], "900 K": [0.45, 0.46, 0.47, null]}, "seebeck_mass_in_electron_masses": {"300 K": [0.47, 0.47, 0.47, null], "600 K": [0.47, 0.47, 0.47, null], "900 K": [0.47, 0.47, 0.47, null]}, "highest_power_factor_over_relaxation_time_1e10_W_per_m_K2_s": {"300 K": 3.1, "600 K": 8.5, "900 K": 15}, "doping_at_that_power_factor_per_cm3": {"300 K": 3e+19, "600 K": 8e+19, "900 K": 1e+20}, "seebeck_coefficient_at_that_power_factor_microvolt_per_K": {"300 K": -136, "600 K": -134, "900 K": -134}, "gap_of_these_bands_eV": 1.91}, "ground_state": {"method": "r²SCAN", "program": "dft", "energy_above_hull_meV_per_atom": 0, "magnetic_order": "none"}, "notes_on_the_results": {"notes": ["The bands are r²SCAN's, corrected by a fit to HSE06's own levels at 79 k-points. Near the edges the fit misses a point that is left out of it by about 8 meV, on average.", "The bands have a gap of 1.91 eV, against a gap of 1.41 eV in r²SCAN with spin–orbit coupling. HSE06 places f bands only roughly, so these results would be unreliable if the narrow f bands of Th lay near a band edge, which this calculation doesn't tell.", "Within 0.3 eV of their bottom, the conduction bands have minima at Γ (one valley).", "The undoped values hang on the gap, and the coefficient above all on the assumption that electrons and holes have the same relaxation time. At 900 K they hold only for a perfect crystal, since a real one's defects can outnumber so few carriers. At 900 K the coefficient can be tens of μV/K off, since the sums count no state over 18 kT from the Fermi level. At 300 and 600 K the gap is too wide for the sums to give them.", "A null Seebeck coefficient at one doping is where the Fermi level would lie over 0.5 eV beyond the gap, which wasn't calculated."]}, "run_times": {"this_property": ["r²SCAN+SOC single point with band energies (6 atoms, 96 k-points, bands at 50 k-points): 6 s on 16 vCPUs (AMD EPYC).", "r²SCAN+SOC single point with band energies, 3 runs (6 atoms, 96 k-points): from 13 s (bands at 12 k-points) to 16 s (bands at 24 k-points) on 4 vCPUs (AMD EPYC), summing to 43 s.", "Gaussian-process model of a hybrid's correction to the bands, 4 runs: 1 to 2 s each on 4 vCPUs (Intel Xeon), summing to 7 s.", "HSE06+SOC single point with band energies, 3 runs (6 atoms, 75 k-points, light settings): from 30 s to 46 s (both of those: bands at 20 k-points) on 16 vCPUs (AMD EPYC), summing to 2.0 min.", "BoltzTraP2, band interpolation and Boltzmann transport (6 atoms, 5 bands, 98 irreducible k-points): 5 s on 4 vCPUs (Intel Xeon).", "BoltzTraP2, band interpolation and search for valleys (6 atoms, 5 bands, 98 irreducible k-points): 3 s on 4 vCPUs (Intel Xeon).", "Together these used 37 vCPU-minutes."]}}